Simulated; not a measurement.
{"formula": "Cs2RbK3I6", "space_group": "C2/m", "property": "relaxed structure and formation energy", "method": {"name": "r²SCAN+rVV10", "program": "our DFT code"}, "notes": ["A learned potential took the relaxation's first steps, and DFT finished it. No distortion of lower symmetry was looked for, except any that an order of spins or orbitals brings, so the crystal may be unstable against one.", "The values with spin–orbit coupling rest on a further run, with no atom moved. All the others leave it out. In our tests on six compounds, our DFT code and VASP differed by 0.01 eV per atom on average in the coupling's effect on the formation energy.", "The hull is built from a list of measured and predicted phases of these elements, in the same method. Most of those were relaxed by a learned potential and then loosely by DFT, which in a few left the potential's cell as it was.", "A label such as K1 counts that element's sites, in the structure's order.", "The formation energy is relative to bcc Cs, bcc Rb, bcc K and solid I₂.", "Our list of phases has no other structure of this formula, so none was compared.", "The gap of a halide in r²SCAN+rVV10 is typically 25 to 35% too narrow, by our tests.", "With spin–orbit coupling a gap in r²SCAN+rVV10 is usually too narrow, so it needn't be nearer the real one than the gap without."], "values": {"formation_energy_eV_per_atom": -1.711, "energy_above_hull_meV_per_atom": 21, "cohesive_energy_eV_per_atom": 2.87, "band_gap_eV": 4.44, "gap_is_direct": true, "least_direct_gap_eV": 4.44, "density_g_per_cm3": 3.53, "volume_Å3_per_atom": 48.2, "magnetic_order": "none", "formation_energy_with_spin_orbit_eV_per_atom": -1.698, "band_gap_with_spin_orbit_eV": 4.13, "least_direct_gap_with_spin_orbit_eV": 4.13, "dimensions_of_bonding": 3, "is_polar": false, "nearest_neighbours_Å": {"K–I": 3.5, "Rb–I": 3.69, "Cs–I": 3.77}, "neighbours": {"Cs": "6 I (3 at 3.77 and 3 at 3.79 Å) [CsI₆ octahedron, angles 85 to 95°]", "Rb": "6 I at 3.69 Å [RbI₆ octahedron, angles 86 to 94°]", "K1": "6 I (2 at 3.51 and 4 at 3.59 Å) [KI₆ octahedron, angles 86 to 94°]", "K2": "6 I (2 at 3.50, 3 at 3.52 and 1 at 3.57 Å) [KI₆ octahedron, angles 86 to 94°]", "I1": "3 K (1 at 3.51 and 2 at 3.52 Å) and 3 Cs at 3.79 Å", "I2": "3 K (2 at 3.50 and 1 at 3.57 Å), 1 Rb at 3.69 Å and 2 Cs at 3.77 Å", "I3": "3 K (1 at 3.52 and 2 at 3.59 Å), 2 Rb at 3.69 Å and 1 Cs at 3.77 Å"}, "lowest_mixture_of_other_formulas": [{"formula": "KI", "space_group": "Fm-3m", "share_of_atoms": 0.5, "formation_energy_eV_per_atom": -1.693, "structure_is_from": "the Materials Project"}, {"formula": "CsI", "space_group": "Pm-3m", "share_of_atoms": 0.333, "formation_energy_eV_per_atom": -1.802, "structure_is_from": "the Materials Project"}, {"formula": "RbI", "space_group": "Fm-3m", "share_of_atoms": 0.167, "formation_energy_eV_per_atom": -1.71, "structure_is_from": "the Materials Project"}], "energy_above_that_mixture_meV_per_atom": 21}, "structure": {"cell": {"a": 22.499, "b": 5.119, "c": 10.351, "beta": 103.99}, "sites": [["Cs", "4i", 0.3337, 0, 0.6659], ["Rb", "2a", 0, 0, 0], ["K", "2c", 0, 0, 0.5], ["K", "4i", 0.3325, 0, 0.1637], ["I", "4i", 0.1605, 0, 0.6003], ["I", "4i", 0.1689, 0, 0.0679], ["I", "4i", 0.4939, 0, 0.2538]], "relaxed_in": "r²SCAN+rVV10", "before_relaxation": {"source": "a calculated one from the Alexandria database", "space_group": "C2/m", "cell": {"a": 22.96, "b": 5.248, "c": 10.545, "beta": 103.61}, "sites": [["Cs", "4i", 0.3338, 0, 0.6669], ["Rb", "2a", 0, 0, 0], ["K", "2c", 0, 0, 0.5], ["K", "4i", 0.3332, 0, 0.164], ["I", "4i", 0.1609, 0, 0.5984], ["I", "4i", 0.1688, 0, 0.069], ["I", "4i", 0.4947, 0, 0.2532]]}}, "notes_on_the_results": {"notes": ["No moments survive from a start with parallel spins.", "The band gap is direct, at Γ."], "on_the_method": {"known_error": "On compounds with a large volume per atom in our tests, it missed measured formation enthalpies by 0.06 eV per atom and volumes by 1.7% on average. Its competing phases and elements may have used any of our builds. Put on one zero, their energies agreed within 0.13 meV per atom in nine of ten, but about one magnetic run in fifty ended in another state."}}, "run_times": {"relaxation_and_ground_state": ["The learned potential PET-MAD, first guess at the structure, which DFT may not use (12 atoms): 12 s on 4 vCPUs (AMD EPYC).", "Our DFT code, r²SCAN+rVV10 single point (12 atoms, 25 k-points, spin-polarised): 10 s on 16 vCPUs (Intel Xeon).", "Our DFT code, r²SCAN+rVV10 single point (12 atoms, 15 k-points): 14 s on 4 vCPUs (Intel Xeon).", "Our DFT code, r²SCAN+rVV10 relaxation, 2 runs (12 atoms): 15 s (80 k-points, 2 steps) and 24 s (25 k-points, 6 steps) on 16 vCPUs (Intel Xeon).", "Our DFT code, r²SCAN+rVV10 single point with band energies (12 atoms, 25 k-points, bands at 49 k-points): 20 s on 16 vCPUs (Intel Xeon).", "Our DFT code, r²SCAN+rVV10 single point with band energies (12 atoms, 25 k-points, bands at 5 k-points): 21 s on 4 vCPUs (Intel Xeon).", "Our DFT code, r²SCAN+rVV10+SOC single point with band energies, 2 runs (12 atoms, 15 k-points): 19 s (bands at 8 k-points) and 39 s (with a search for the band edges over many further k-points) on 16 vCPUs (Intel Xeon).", "Together these used 37 vCPU-minutes."]}}